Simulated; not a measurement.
{"material": "amorphous Ge₃₃Se₆₁Te₆", "family": "infrared chalcogenide glasses", "design": {"base": "Se", "second": "Te", "second_percent": 6, "third": "Ge", "third_percent": 33, "fourth": null, "fourth_percent": 0}, "nominal_atomic_percent": {"Ge": 33.0, "Se": 61.0, "Te": 6.0}, "method": "One cell of this glass, which learned potentials quenched from the melt and DFT then relaxed. One cell's values scatter about the glass's. The melts were cooled under a load, which was chosen to bring six trial glasses near their measured densities. So fast a quench leaves more disorder than a real glass has, and the composition may really crystallise or unmix. VASP then calculated the cells in r²SCAN+rVV10 at one k-point, without spin. A cell counts as relaxed if no force is over 0.15 eV/Å. A learned potential proposes how the ions follow a strain or a field, and directions in which it slides are pinned. That can leave one cell's modulus a fifth too high. The moduli are Voigt's averages, an upper bound. Neighbours are counted within 0.4 Å of the sum of their covalent radii but not across four-membered rings, and their means are over the atoms. The mean bond length averages each kind of bond's median. The formation energy is from the elements' crystals and molecules, whose runs had their own cutoff and k-meshes, with no correction. The electrons' responses are plain r²SCAN's. The spectrum is of independent electrons on a finer mesh, with the empty bands raised by HSE06's shift. Tauc's line is fitted where α is 100,000 to 400,000 per cm. The index is at 1550 nm, from that spectrum alone. The index leaves out the defects' absorption, below the Tauc gap or under 0.25 eV in r²SCAN. A nearly gapless cell's index can be a fifth from the others'.", "check_against_measurements": {"summary": "Against measurements on chalcogenide films and glasses, this method's mean error, and its root-mean-square error in a change, were: density 3% low and 4% (32 cases, and 1 with no value); Young's modulus 14% low and 20% (32 cases); index 7% high and 11% (18 cases); dielectric constant κ 4% high and 24% (8 cases, and 2 with no value); Tauc gap 22% low and 29% (27 cases). Over amorphous materials of all sorts, they were 1% high and 2% for 50 bond lengths, and 1% high and 13% for 53 coordination numbers. Between like materials the Tauc gap did no better than predicting no change. There were too few cases to judge dielectric constant κ. No formation energy or thermal conductivity was compared.", "properties": {"density": {"bar": "met", "least_change_taken_as_resolved": "10%"}, "Young's modulus": {"bar": "missed, with an error in a change of 20%, against a bar of 13% and 44% for predicting no change", "least_change_taken_as_resolved": "22%"}, "refractive index": {"bar": "missed, with an error in a change of 11%, against a bar of 3.5% and 22% for predicting no change", "least_change_taken_as_resolved": "13%"}, "mean bond length": {"bar": "missed, with an error in a change of 2.7% among films, against a bar of 2% and 22% for predicting no change", "least_change_taken_as_resolved": "4%"}, "mean coordination number": {"bar": "missed, with an error in a change of 13% (15% among films), against a bar of 10% and 69% for predicting no change", "least_change_taken_as_resolved": "17%"}}, "failed": {"Tauc gap, between like materials": "an error in a change of 29%, against a bar of 9% and 24% for predicting no change"}}, "atoms_in_the_cell": {"Ge": 33, "Se": 61, "Te": 6}, "density_g_per_cm3": 4.236, "youngs_modulus_gpa": 19.199, "mean_coordination": 2.64, "mean_bond_length_angstrom": 2.404, "formation_energy_ev_per_atom": -0.171, "static_dielectric_constant": 9.277, "refractive_index": 2.585, "tauc_gap_ev": 1.407, "bulk_modulus_gpa": 13.182, "shear_modulus_gpa": 7.635, "electronic_dielectric_constant": 6.429, "hse06_gap_between_levels_at_gamma_ev": 1.123, "failures": [], "structure_from_the_learned_potential": {"cubic_cell_side_angstrom": 14.601, "positions_angstrom": {"Ge": [[13.363, 9.543, 4.79], [4.622, 0.722, 14.201], [2.865, 9.05, 11.873], [1.034, 1.851, 9.304], [4.967, 11.385, 13.653], [10.284, 2.442, 2.915], [11.155, 11.083, 8.553], [10.251, 9.637, 13.849], [10.648, 11.205, 2.382], [8.847, 5.955, 12.882], [12.75, 13.743, 10.033], [14.17, 3.447, 13.529], [4.494, 2.769, 8.333], [12.33, 6.498, 13.75], [9.735, 8.441, 5.453], [13.199, 8.059, 7.638], [14.235, 12.027, 2.609], [7.847, 11.666, 4.616], [6.485, 8.223, 12.816], [13.133, 2.111, 2.221], [3.976, 1.837, 2.972], [7.631, 4.496, 9.761], [14.341, 8.123, 10.819], [1.793, 10.087, 7.652], [4.758, 10.963, 6.037], [7.452, 12.265, 8.248], [1.127, 14.601, 3.493], [8.112, 4.99, 4.109], [9.45, 13.173, 11.695], [7.143, 2.711, 1.316], [5.94, 13.9, 11.242], [9.294, 7.084, 7.727], [4.925, 4.17, 5.628]], "Se": [[2.708, 10.602, 13.679], [6.233, 1.166, 2.89], [12.514, 5.951, 11.443], [5.659, 3.294, 10.356], [6.051, 2.599, 13.836], [9.913, 6.475, 3.966], [9.271, 1.869, 0.845], [14.151, 5.452, 0.244], [0.252, 6.837, 8.679], [12.545, 3.602, 11.803], [2.528, 8.031, 6.748], [3.126, 0.863, 8.685], [14.149, 13.258, 4.653], [11.946, 4.115, 2.632], [0.208, 0.101, 10.751], [9.694, 9.192, 1.523], [5.87, 2.155, 6.478], [12.236, 13.882, 7.729], [11.691, 0.609, 3.36], [11.225, 8.382, 9.012], [8.724, 3.552, 7.874], [3.91, 0.34, 11.966], [6.203, 9.581, 0.074], [0.3, 9.765, 3.07], [8.951, 12.803, 2.825], [12.959, 7.294, 5.396], [11.071, 0.243, 11.302], [0.558, 2.305, 3.366], [8.875, 2.822, 4.756], [8.987, 11.436, 9.982], [9.428, 11.875, 13.714], [3.4, 4.649, 7.395], [8.97, 8.36, 12.095], [7.824, 0.173, 12.382], [7.145, 4.985, 1.935], [2.723, 12.02, 6.672], [2.81, 1.626, 0.887], [1.528, 7.185, 12.257], [1.441, 3.906, 10.489], [7.665, 9.339, 4.406], [12.594, 11.444, 10.547], [1.813, 3.171, 12.674], [5.653, 12.558, 4.562], [11.455, 10.948, 4.64], [8.926, 12.734, 6.465], [10.552, 5.016, 8.058], [3.748, 4.117, 3.563], [13.968, 10.388, 7.075], [12.389, 12.177, 1.102], [6.426, 14.285, 8.912], [9.192, 4.082, 11.523], [5.697, 11.568, 11.392], [7.476, 6.84, 9.387], [3.16, 0.336, 4.64], [6.099, 10.355, 7.944], [1.299, 13.278, 1.508], [13.418, 1.442, 14.566], [6.533, 5.939, 13.357], [4.99, 8.39, 10.985], [10.273, 5.784, 0.146], [6.541, 5.909, 5.615]], "Te": [[14.502, 2.502, 7.059], [1.593, 10.621, 10.197], [4.095, 8.785, 4.849], [11.971, 1.849, 7.754], [12.78, 9.053, 13.667], [5.558, 13.21, 0.787]]}}, "structure_relaxed_by_dft": {"cubic_cell_side_angstrom": 14.625, "positions_angstrom": {"Ge": [[13.411, 9.644, 4.73], [4.69, 0.791, 14.249], [2.701, 8.979, 11.894], [0.997, 1.78, 9.302], [4.669, 11.351, 13.702], [10.301, 2.448, 3.003], [11.026, 10.986, 8.533], [10.669, 9.561, 13.827], [10.673, 11.232, 2.346], [8.981, 6.208, 12.973], [12.669, 13.721, 9.872], [14.196, 3.363, 13.567], [4.511, 2.766, 8.408], [12.465, 6.47, 13.847], [9.724, 8.486, 5.54], [13.241, 8.099, 7.559], [14.271, 12.16, 2.561], [7.857, 11.658, 4.619], [6.72, 8.803, 12.601], [13.147, 2.123, 2.247], [4.047, 1.886, 2.961], [7.674, 4.576, 9.904], [14.177, 8.102, 10.901], [1.769, 10.116, 7.718], [4.753, 10.985, 6.066], [7.413, 12.229, 8.297], [1.195, 0.075, 3.435], [8.143, 5.027, 4.129], [9.482, 13.015, 11.619], [7.22, 2.753, 1.316], [5.898, 13.816, 11.329], [9.18, 7.059, 7.712], [4.964, 4.153, 5.68]], "Se": [[2.358, 10.648, 13.604], [6.286, 1.172, 2.851], [12.493, 5.911, 11.508], [5.689, 3.308, 10.409], [6.171, 2.618, 13.849], [9.989, 6.466, 4.141], [9.336, 1.845, 0.92], [14.243, 5.301, 0.313], [0.177, 6.877, 8.718], [12.534, 3.569, 11.902], [2.704, 8.085, 6.952], [3.137, 0.851, 8.752], [14.246, 13.371, 4.615], [11.974, 4.121, 2.704], [0.127, 14.617, 10.66], [9.783, 9.228, 1.423], [5.846, 2.113, 6.526], [12.267, 13.879, 7.542], [11.736, 0.621, 3.446], [11.259, 8.374, 8.914], [8.749, 3.544, 8.048], [3.975, 0.468, 12.007], [5.727, 9.568, 0.13], [0.342, 9.91, 3.033], [8.958, 12.826, 2.846], [13.125, 7.368, 5.289], [10.834, 0.199, 10.917], [0.586, 2.376, 3.324], [8.872, 2.853, 4.821], [8.82, 11.231, 10.031], [9.703, 11.756, 13.64], [3.403, 4.625, 7.421], [9.853, 8.259, 11.994], [7.849, 14.532, 12.49], [7.263, 5.038, 1.919], [2.744, 12.055, 6.786], [2.876, 1.761, 0.876], [1.328, 7.126, 12.286], [1.332, 3.841, 10.478], [7.713, 9.332, 4.384], [12.492, 11.442, 10.498], [1.801, 3.114, 12.644], [5.643, 12.525, 4.524], [11.498, 11.053, 4.596], [8.858, 12.77, 6.502], [10.53, 5.068, 8.087], [3.871, 4.162, 3.572], [13.952, 10.441, 7.013], [12.403, 12.283, 1.079], [6.425, 14.251, 9.0], [9.174, 4.2, 11.701], [5.345, 11.534, 11.386], [7.464, 6.914, 9.434], [3.205, 0.387, 4.619], [6.086, 10.311, 7.942], [1.325, 13.392, 1.439], [13.408, 1.376, 0.005], [6.74, 6.444, 13.431], [4.717, 8.317, 11.045], [10.404, 5.805, 0.214], [6.578, 5.902, 5.683]], "Te": [[14.604, 2.354, 6.993], [1.364, 10.581, 10.231], [3.977, 8.852, 4.877], [12.027, 1.796, 7.65], [13.202, 8.979, 14.028], [5.424, 13.202, 0.727]]}}, "run_times": ["melt and quench on a learned NEP in LAMMPS, and an anneal on PET-MAD-S 1.6, 6 runs (100 atoms): 751 to 800 s each on 4 vCPUs (Intel Xeon).", "r²SCAN+rVV10 relaxation in VASP, 6 runs (100 atoms): 606 to 2,654 s each on 16 vCPUs (AMD EPYC).", "r²SCAN response to a field in VASP, 4 runs (100 atoms): 1,978 to 3,000 s each on 16 vCPUs (AMD EPYC).", "r²SCAN+rVV10 force constants in VASP, 4 runs (100 atoms): 586 to 757 s each on 16 vCPUs (AMD EPYC, Intel Xeon).", "r²SCAN+rVV10 elastic constants in VASP, 5 runs (100 atoms): 675 to 1,678 s each on 16 vCPUs (AMD EPYC, Intel Xeon).", "HSE06 levels in VASP, 4 runs (100 atoms): 151 to 263 s each on 16 vCPUs (AMD EPYC, Intel Xeon).", "r²SCAN optical spectrum in VASP, 4 runs (100 atoms): 416 to 832 s each on 16 vCPUs (AMD EPYC).", "r²SCAN+rVV10 elastic constants in VASP, with no result: 1,046 s on 16 vCPUs (Intel Xeon)."]}